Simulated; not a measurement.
{"formula": "BaMg(CO3)2", "space_group": "R-3c", "property": "point defect", "of": {"defect": "interstitial Ba"}, "method": {"name": "r²SCAN supercell at one k-point, searched from several starting structures in PBEsol, corrected for its size, and set against HSE06's band edges", "program": "VASP 6.6.1, with our DFT code for the band edges and the permittivity, and pydefect 0.10.1 for the correction"}, "notes": ["Charges from +2 to 0 were calculated, in a supercell of 80 atoms whose images lie 10.0 Å apart. There, at one mean-value k-point, away from Γ, VASP relaxed seven defect structures with PBEsol, and then, with r²SCAN, the best at each charge that the defect held. A relaxation stops, often at its first step in the second functional, once it is predicted to gain under 4 meV more in the first or 8 meV in the second, and that gain is counted. One that runs out of steps may have up to 50 meV left. The size correction (after Kumagai and Oba) uses a static permittivity of 8.6 to 13.8 by axis.", "O₂ is taken as no richer than at 1000 K and 1 bar, and all else is at 0 K.", "Only its likeliest places were calculated, so a lower one may have been missed. Only the nearest neighbours are listed, so longer bonds may be left out. HSE06 often makes so wide a gap too narrow, by a few tenths of an eV or, in the widest, by over 2 eV, so levels may lie further from one edge or both than is given, and one just inside the true gap may be missed. The edges' error also passes into the formation energies of charged states, and of those with a shallow or localised carrier.", "The remaining notes are on the crystal's structure and ground state.", "The gap in r²SCAN is typically 20 to 30% too narrow, by our tests."], "caution": "Some of these results are doubtful; see the notes after them.", "structure": {"cell": {"a": 5.025, "c": 33.491}, "sites": [["Ba", "6a", 0, 0, 0.25], ["Mg", "6b", 0, 0, 0], ["C", "12c", 0, 0, 0.1306], ["O", "36f", 0.0418, 0.482, 0.2962]], "relaxed_in": "r²SCAN", "starting_structure": "a calculated one from the Materials Project"}, "values": {"host_band_gap_eV": 6.28, "stable_charges": [2, 1, 0], "further_charges_may_be_stable": true, "transition_levels": [{"charges": "+2/+1", "above_valence_band_eV": 4.07, "below_conduction_band_eV": 2.21}, {"charges": "+1/0", "above_valence_band_eV": 4.5, "below_conduction_band_eV": 1.77}], "formation_energy_with_fermi_level_at_valence_band_top_eV": {"+2": 0.23, "+1": 4.3, "0": 8.8}, "formation_energy_with_fermi_level_in_mid_gap_eV": 6.51, "growth_for_these_energies": {"favours_the_defect": "most", "chemical_potentials_from_elements_at_0_K_eV": {"Ba": -4.59}, "in_equilibrium_with": ["elemental C", "solid BaCO₃ from the Materials Project", "solid MgCO₃ from the Materials Project", "solid MgO from the Materials Project"]}, "opposite_growth": {"chemical_potentials_from_elements_at_0_K_eV": {"Ba": -7.06}, "in_equilibrium_with": ["O₂ gas at 1000 K and 1 bar", "solid BaCO₃ from the Materials Project", "solid CO₂ from the Materials Project"], "adds_to_formation_energy_eV": 2.47}, "unpaired_electrons": {"+2": 0, "+1": 1, "0": 0}, "capture_of_a_carrier": {"charge_before": 1, "captures": "hole", "zero_phonon_line_eV": 4.07, "relaxation_energy_eV": 2.24, "mean_phonon_energy_meV": 95, "huang_rhys_factor": null, "classical_barrier_to_nonradiative_capture_eV": 0.37, "emission_peak_if_radiative_eV": 1.82, "emission_width_at_300_K_eV": 1.12}}, "ground_state": {"method": "r²SCAN", "program": "our DFT code", "energy_above_hull_meV_per_atom": 1, "magnetic_order": "none"}, "notes_on_the_results": {"notes": ["Aligned by the mean electrostatic potential, HSE06's valence-band top lies 0.90 eV below r²SCAN's, and its conduction-band bottom 0.44 eV above r²SCAN's, whose gap is 4.94 eV with the supercell's settings. Unless it is said below, a deep level stays put while those edges move, so its depth changes by that edge's shift.", "At a charge of +2, it has 9 O at 2.56 to 2.95 Å and 4 C at 2.65 to 3.03 Å, and one Ba atom has moved 1.6 Å away from it. At a charge of +1, with one unpaired electron and 56% of the atoms' spin on one C, it has 9 O at 2.57 to 2.67 Å and 4 C at 2.61 to 3.01 Å, and one Ba atom has moved 1.2 Å away from it. At a charge of 0, it has 9 O at 2.54 to 2.71 Å and 4 C at 2.69 to 3.03 Å, and one Ba atom has moved 1.2 Å away from it.", "From its element at 0 K, whatever else that would form, it costs 4.59 eV less.", "At a charge of +1 the defect can capture a hole from the valence-band top, which frees 4.07 eV. The atoms then move, by 7.6 amu^½ Å in mass-weighted distance, and give 2.24 eV to phonons, so the emission peaks at 1.82 eV. Of that relaxation, 0.38 eV is the correction for the cell's size, mostly for the ions' polarisation beyond it. The motion and its forces are only those within the cell. By the forces that set off that motion, the phonons' mean energy is 95 meV, and so the Huang–Rhys factor is 24. That makes the band 1.09 eV wide at half its height in the cold, and 1.12 eV at 300 K. The two states' parabolas cross 0.37 eV up, which is the classical barrier to capture without light. Any error in HSE06's gap passes into these energies. Stiff modes rule the phonons' mean energy, and far softer ones the atoms' motion, so that Huang–Rhys factor can't be trusted. The hole is taken from its band's edge, though by this method it first traps itself in this crystal, by 0.89 eV, which would lower the zero-phonon line by as much. In our tests in GaN, this method's emission peaks were 0.15 to 0.9 eV too low.", "No run was made at a negative charge, since the search stops where PBEsol shows no level of the defect's own for more electrons, so such a state isn't ruled out."], "on_the_method": {"known_error": "This sort of defect wasn't checked systematically, but donors' levels deeper than 0.1 eV were 0.4 eV from measured ones on average, and anion vacancies' 0.6 eV; formation energies were 0.5 eV off for Schottky and Frenkel pairs, nearly all in halides, and a like calculation of neutral oxygen vacancies was 0.8 eV off."}}, "run_times": {"this_property": ["Our DFT code, r²SCAN single point (20 atoms, 49 k-points): 8 s on 4 vCPUs (AMD EPYC).", "Our DFT code, HSE06 single point (20 atoms, 25 k-points): 23 s on 16 vCPUs (AMD EPYC).", "Our DFT code, r²SCAN single point with band energies (20 atoms, 100 k-points, bands at 4 k-points): 11 s on 4 vCPUs (AMD EPYC).", "Our DFT code, r²SCAN DFPT Γ-point phonons, permittivity and Born charges with their ground state (20 atoms, 49 k-points, further k-points of its own for the field's response): 29 s on 16 vCPUs (AMD EPYC).", "pydefect, finite-size charge corrections, 9 runs: 2 to 3 s each on 4 vCPUs, summing to 19 s.", "Its runs, timed or not, include those on the perfect crystal, and any on an element, but not those behind its hull of competing phases."]}}